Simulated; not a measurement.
{"formula": "Ba2NiPt4Sb3", "space_group": "P-4m2", "property": "Mössbauer parameters", "of": {"nucleus": "121Sb"}, "method": {"name": "r²SCAN", "program": "dft", "known_error": "In our tests its isomer shifts missed 16 measured ones by 0.5 mm/s on average, and its quadrupole couplings missed 83 measured ones of various elements, three of them Sb's, by 10% in the median."}, "notes": ["The parameters are for atoms at rest. Velocities are for the γ ray of 37.13 keV. The coupling is eQVzz, for the ground level's tabulated quadrupole moment Q of −543 mb (Stone, IAEA, INDC(NDS)-0833, 2021). A site's number counts its element's sites in the structure's order.", "The hyperfine field rests on the calculated magnetic order, leaves out its orbital and dipolar parts, and isn't given as a value. At Sb in Pd₂MnSb it was 15% too large (Phys. Rev. C 13, OSTI 7362589).", "The isomer shift is against InSb, from the density at the nucleus by a straight line that is fitted to the measured shifts of 16 sites. In our tests that line put InSb itself at +0.47 mm/s, and not at zero. How well it ranks similar crystals hasn't been tested.", "Spin–orbit coupling is left out, which can move the gradients at and beside Pt and Sb. In our tests it moved some heavy elements' by next to nothing, and Bi's in Bi₂Se₃ by over half.", "The gradients are those of the magnetic state, whose order, uneven filling of the orbitals or slight distortion can give a site a gradient or an asymmetry that the structure's symmetry forbids.", "A range runs over a site's atoms, which the magnetic state makes differ.", "The remaining notes are on the crystal's structure and ground state.", "r²SCAN can give a metal moments that are too large, or that the real one lacks, and can choose the wrong order."], "caution": "Some of these results are doubtful; see the notes after them.", "values": {"sites": {"Sb1": {"isomer_shift_mm_per_s": 1.54, "quadrupole_coupling_mm_per_s": 2.56, "Vzz_1e21_V_per_m2": -5.84, "asymmetry": 0.05, "Vzz_axis": "along c", "contact_hyperfine_field_T": null}, "Sb2": {"isomer_shift_mm_per_s": {"from": 1.05, "to": 1.22}, "quadrupole_coupling_mm_per_s": {"from": -0.69, "to": 0.58}, "Vzz_1e21_V_per_m2": {"from": -1.33, "to": 1.57}, "asymmetry": {"from": 0.09, "to": 0.63}, "contact_hyperfine_field_T": null}}, "mean_isomer_shift_mm_per_s": 1.27}, "structure": {"cell": {"a": 4.7, "c": 10.459}, "sites": [["Ba", "2g", 0, 0.5, 0.2445], ["Ni", "1a", 0, 0, 0], ["Pt", "1c", 0.5, 0.5, 0.5], ["Pt", "1d", 0, 0, 0.5], ["Pt", "2g", 0, 0.5, 0.8863], ["Sb", "1b", 0.5, 0.5, 0], ["Sb", "2g", 0, 0.5, 0.6274]], "relaxed_in": "r²SCAN", "starting_structure": "a calculated one from the Alexandria database"}, "ground_state": {"method": "r²SCAN", "program": "dft", "energy_above_hull_meV_per_atom": 60, "magnetic_order": "antiferromagnetic"}, "notes_on_the_results": {"notes": ["At Sb1 the calculation gives a contact hyperfine field of zero.", "At Sb2, a coarser mesh of k-points changes the quadrupole coupling by 0.08 mm/s.", "At Sb2 the calculation gives a contact hyperfine field of size 0.0 to 1.0 T.", "By Löwdin's projections, Sb1's valence shell holds 1.52 s and 3.54 p electrons, of which the p orbital along the axis of Vzz holds 1.18 electrons, and the two across it 1.18 each on average; Sb2's valence shell holds 1.56 s and 3.38 p electrons, of which the p orbital along the axis of Vzz holds 1.12 electrons, and the two across it 1.13 each on average. These counts move charge from anions to cations, so they compare only between sites with like neighbours, and to about 0.03 electron. In our tests an imbalance of under 0.2 electron followed the gradient poorly. In a few test crystals an s electron was worth about −19 mm/s of shift, and a p electron +1.", "The remaining notes are on the crystal's structure and ground state.", "In its magnetic order, a distortion shifts atoms by up to 0.04 Å, which is averaged out in the structure that is given."]}, "run_times": {"this_property": ["r²SCAN single point with electric field gradients, 2 runs (20 atoms, spin-polarised): 56 s (216 k-points) and 91 s (400 k-points) on 16 vCPUs (AMD EPYC).", "r²SCAN single point (20 atoms, 216 k-points, spin-polarised): 2.2 min on 16 vCPUs (AMD EPYC).", "Together these used 74 vCPU-minutes."]}}